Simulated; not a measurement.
{"formula": "Ba4IrIn", "space_group": "C2/c", "property": "magnetic ground state among collinear orders", "method": {"name": "r²SCAN", "program": "dft", "known_error": "On metals with no moment on V to Ni or in an f shell in our tests, it told rightly whether a magnet has a net moment or is an antiferromagnet in 4 of 7, gave moments to 7 of 18 that have no magnetic order, and made weak magnets' moments several times too large. Its competing phases and elements may have used any of our builds. Put on one zero, their energies agreed within 0.13 meV per atom in nine of ten, but about one magnetic run in fifty ended in another state."}, "notes": ["The moments are spins alone, and a site's is that within a sphere whose radius is about 0.4 of its atom's shortest bond.", "The values with spin–orbit coupling rest on a further run, with no atom moved and the spins started along c. All the others leave it out.", "The polarisation is averaged over about 0.1 eV."], "caution": "Some of these results are doubtful; see the notes after them.", "structure": {"cell": {"a": 9.926, "b": 14.903, "c": 6.835, "beta": 109.54}, "sites": [["Ba", "8f", 0.1093, 0.1604, 0.0521], ["Ba", "8f", 0.2117, 0.4261, 0.3688], ["Ir", "4e", 0, 0.9997, 0.25], ["In", "4e", 0, 0.6316, 0.25]], "relaxed_in": "r²SCAN", "starting_structure": "a calculated one from the Alexandria database"}, "values": {"magnetic_order": "ferromagnetic", "kind_of_order_is_decided_in_this_method": false, "net_moment_μB_per_formula_unit": 0.06, "magnetisation_T": 0.003, "site_moments_μB": {"In": -0.14}, "spin_polarisation_at_fermi_level_percent": 34, "with_spin_orbit": {"net_spin_moment_μB_per_formula_unit": 0.1}, "without_it_on_the_same_k_points": {"net_spin_moment_μB_per_formula_unit": 0.12}, "list_of_orders": [{"order": "parallel spins", "energy_meV_per_magnetic_atom": 0}, {"order": "no moments", "energy_meV_per_magnetic_atom": 7.8}]}, "ground_state": {"method": "r²SCAN", "program": "dft", "energy_above_hull_meV_per_atom": 42}, "notes_on_the_results": {"notes": ["By their coarse meshes of k-points, the list's energies can be several meV off.", "In a separate calculation of its elastic constants at 0 K, a strain lowered the structure's energy, so it came out mechanically unstable. These values are for it undistorted.", "The magnetic order is undecided, since no order with opposed spins was tried. The values are for parallel spins. DFT often gives a metal weak moments that the real one lacks, so this one's may not be real.", "This is the lowest state found from two collinear starts. The list's distances and energies, per In, are from rougher runs with fewer k-points, on the structure relaxed from parallel spins. With the two compared states relaxed and with the full k-points, the best other state lies 7.1 meV per In higher."]}}